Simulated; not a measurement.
{"property": "adsorption energy", "adsorbate": "HBr", "adsorbate_name": "hydrogen bromide", "adsorbate_formula": "HBr", "surface": "bare monoclinic HfO₂(-111)", "series": ["Adsorption of the hydrides of Ge, As, Se and Br on bare monoclinic HfO₂(-111), changing the element", "Adsorption of the hydrogen halides on bare monoclinic HfO₂(-111), changing the halogen", "Adsorption of HBr on bare oxides, changing the oxide", "Adsorption of HBr on bare HfO₂, changing its form and face", "Adsorption of HBr on monoclinic HfO₂(-111), changing how the surface is ended"], "definition": "The energy of the slab with one adsorbate, less those of the relaxed clean slab and the free adsorbate, so that a negative one means binding. It has no zero-point, thermal or spin–orbit term.", "method": "Plane-wave PAW DFT, with a dipole correction and Gaussian smearing of 0.01 eV, extrapolated to none. r²SCAN+rVV10 relaxed the slabs at a cutoff of 570 eV with the Γ point. rev-vdW-DF2, RPBE-D3, HSE06-D3 and ωB97M-V are self-consistent single points on those structures, at 510 eV (570 for ωB97M-V). D3 is the dftd3 library's, with zero damping for RPBE and Becke–Johnson damping for HSE06. The free adsorbate is in a box, at Γ. The DFT code's cutoffs are the middle of a smooth edge, and its single points have its search for lower electronic states. The slab's runs have no spin, and that with the adsorbate was tested for a magnetic state.", "slab": "The slab was cut from the bulk crystal, with 3 trilayers, of which the lowest is held. Its back is bare and relaxed. Its cell has 72 O and 36 Hf, and one adsorbate on one side, which is 0.76 per nm².", "search": "The learned potential PET-MAD with D3 proposed poses from 80 starts and 24 further moves, and a second search proposed other sites for a product. DFT took a few steps in 12 trials, and went on to relax 5. The search was for the whole molecule, and didn't look for its reactions, whose products may lie much lower. Starts were put in contact, so a barrier may lie between the gas and a structure here.", "known_errors": "Against 25 measured energies of small molecules on bare MgO, TiO₂ and ZnO, r²SCAN+rVV10 passed our check. It missed them by 0.12 eV on average (20% of their mean), always binding too strongly, and changes between like cases by 0.08 eV (23%). The other methods' errors in the energies were 9% in rev-vdW-DF2, 17% in RPBE-D3, 24% in HSE06-D3 and 19% in ωB97M-V. None of those adsorbates had Br, so this case counts as unchecked. In 76 adsorptions of molecules on silicon and, less often, its oxide and nitride, mostly weak ones, the mean differences from our values corrected to CCSD(T) were 8% (0.05 eV) for r²SCAN+rVV10, 10% for rev-vdW-DF2, 12% for ωB97M-V, 15% for RPBE-D3 and 17% for HSE06-D3. In 70 random cases, two searches that were at least as thorough as this one differed by over 0.05 eV in five (by up to 1.2 eV, or about 50%), and in a sixth only one of them found a minimum with the molecule whole. So a lower structure is missed in a few per cent or more. In 25 cases, 1.3 to 2 times the area moved the energy by 0.02 eV on average (1%), and 0.19 at most. In 27 cases on nine crystalline faces, a slab half as thick again moved it by 0.01 eV on average (1%) and 0.08 at most, but on rutile TiO₂(110) the thickness moved it by up to 0.3 eV (12%).", "adsorption_energy_eV": {"r²SCAN+rVV10": -0.5, "rev-vdW-DF2": -0.41, "RPBE-D3": -0.36, "HSE06-D3": -0.53, "ωB97M-V": -0.51}, "agreement": "The 5 functionals agree on the sign. They span 0.17 eV, or 34% of r²SCAN+rVV10's value.", "lower_product_from_another_start": {"about": "So in r²SCAN+rVV10 the whole adsorbate is at best metastable. The barrier to this wasn't calculated and may be high, and other products may lie lower.", "binding": "It is split into Br (bonded to the surface's Hf) and H (bonded to the surface's O). Within the adsorbate 1 Br–H bond opened.", "energy_from_the_same_zero_eV": {"r²SCAN+rVV10": -2.3, "rev-vdW-DF2": -1.97, "RPBE-D3": -1.87, "HSE06-D3": -2.38, "ωB97M-V": -2.39}}, "log10_of_the_desorption_rate_per_s": {"about": "Only an estimate, which takes the binding energy for the barrier. Its prefactor of 1e15 per second is assumed, and could be off by two or three powers of ten. Each 0.1 eV of error in the energy is about another, and r²SCAN+rVV10 mostly binds too strongly, so the true rate is probably higher, and may lie outside the range. A reaction may come first.", "150 °C": {"r²SCAN+rVV10": 9, "range_over_the_functionals": [9, 11]}, "300 °C": {"r²SCAN+rVV10": 11, "range_over_the_functionals": [10, 12]}}, "in_r²SCAN+rVV10": {"geometry": {"about": "A bond here is a distance within 0.4 Å of the sum of two covalent radii, or 0.3 Å with H.", "binding": "Its Br is bonded to 1 Hf of the surface.", "bonds_to_the_surface": {"adsorbate Br to surface Hf (which had bonds to 6 O)": {"ang": [3.05], "bond_index_ICOBI": [0.23]}}, "height_of_its_lowest_Br_over_the_outermost_O_ang": 1.81, "its_most_changed_bonds_free_and_adsorbed_ang": {"Br–H": [[1.418, 1.425]]}, "largest_move_in_the_slab_but_for_H_ang": {"O": 0.1}, "shortest_distance_to_its_periodic_images_ang": 11.18}, "parts_of_the_energy_eV": {"straining_the_slab": 0.04, "straining_the_adsorbate": 0.0, "joining_the_two_in_those_shapes": -0.54}, "rVV10's_term_within_the_whole_eV": -0.17, "bader_charges_e": {"net_on_the_adsorbate's_atoms": 0.04, "at_its_closest_bonds_before_and_after": {"adsorbate Br": [-0.13, -0.11], "surface Hf (which had bonds to 6 O)": [2.69, 2.69]}}, "dipole_of_the_free_adsorbate_debye": 0.83, "shift_of_the_vacuum_level_on_adsorption_eV": -0.33, "vibrations": {"about": "Harmonic and unscaled. The slab is fixed but for atoms bonded to the adsorbate (unless 6.5 or more times as heavy as their partner), so some modes are partly the slab's. The zero-point change is with all of it fixed. The adsorbed list has only modes with over 12% of their kinetic energy on the adsorbate. Modes against the surface are rough, and those under 100 cm⁻¹ aren't listed.", "free_per_cm": [2640], "adsorbed_per_cm": [2593, 365, 159], "change_of_zero_point_energy_on_adsorption_eV": 0.04}, "structure": {"about": "In Å, from the slab's nearest atom, with z along the outward normal.", "cell_ang": [[11.87, 0.0, 0.0], [-4.945, 11.033, 0.0], [0.0, 0.0, 26.0]], "adsorbate": ["Br 0.77 0.36 2.93", "H 0.31 -0.91 3.40"], "nearest_atoms_of_the_slab": ["Hf 0.00 0.00 0.00", "O -1.20 -1.56 0.68", "O -0.60 2.09 0.55", "O 2.02 0.57 -0.11", "O 1.24 -1.75 0.18", "O 2.11 3.02 1.12", "Hf -0.05 -3.43 0.21", "O 1.47 -4.30 1.12", "Hf 3.15 -1.22 -0.34", "Hf 3.21 2.24 -0.32"]}}, "orbital_levels_from_the_vacuum_eV": {"about": "A thin slab's edges differ from a thick crystal's, and may be those of either face. An empty level within 1.2 eV of the vacuum is left out.", "r²SCAN+rVV10": {"clean_slab_over_the_whole_zone": {"highest_filled": -6.84, "lowest_empty": -2.36}, "free_adsorbate": {"highest_filled": -7.74}, "clean_slab_on_the_mesh": {"highest_filled": -6.86, "lowest_empty": -2.3}, "with_the_adsorbate_on_the_mesh": {"highest_filled": -6.53, "lowest_empty": -1.98, "shares_of_those_on_the_adsorbate": [0.0, 0.0]}}, "HSE06": {"clean_slab_over_the_whole_zone": {"highest_filled": -7.52, "lowest_empty": -1.91}, "free_adsorbate": {"highest_filled": -8.37}, "with_the_adsorbate_on_the_mesh": {"highest_filled": -7.22, "lowest_empty": -1.6, "shares_of_those_on_the_adsorbate": [0.0, 0.13]}}}, "runs_below": "They are those on the slab with its adsorbate, and any that ran out of memory. The references' had like inputs, and are left out with their warnings. The first steps were stopped after six on purpose, which the DFT code can call a failure.", "run_times": ["search for poses with the learned potential PET-MAD-S 1.6.0 and D3 (110 atoms): 1,018 s on 16 vCPUs (AMD EPYC).", "r²SCAN+rVV10 first steps from several poses in the DFT code, 4 runs (110 atoms): 218 to 553 s each on 8 vCPUs (AMD EPYC).", "r²SCAN+rVV10 relaxation, 5 runs (110 atoms): 49 to 391 s each on 8 vCPUs (AMD EPYC).", "relaxations with a learned potential, and not DFT (110 atoms): 18 s on one shared H100.", "r²SCAN+rVV10 forces at displaced structures, for vibrations, in the DFT code (110 atoms): 592 s on 8 vCPUs (AMD EPYC).", "r²SCAN+rVV10 single point, 2 runs (110 atoms): 365 to 425 s each on 8 vCPUs (AMD EPYC).", "rev-vdW-DF2 and RPBE single points, 2 runs (110 atoms): 54 to 63 s each on 8 vCPUs (AMD EPYC).", "HSE06 single point, 2 runs (110 atoms): 18 to 19 s each on one H200.", "ωB97M-V single point, 2 runs (110 atoms): 36 to 43 s each on one H200."]}